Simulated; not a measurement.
{"formula": "Sr7CaPt2O12", "space_group": "R32", "property": "piezoelectric response", "method": {"name": "r²SCAN, from the Berry phases and stresses of strained cells, the Born charges and the vibrations at Γ, at 0 K", "program": "dft", "known_error": "In our tests of r²SCAN on three crystals like wurtzite, d₃₃ was 2 to 20% from the measured one, and a soft crystal's coefficients, or those whose electrons' and atoms' parts largely cancel, can be much further off."}, "notes": ["The coefficients are the independent ones of one domain, in Voigt's notation, with x along a and y in the plane of a and b. e is for a held strain, and d for a free crystal. Both change sign in the inverted crystal.", "The values leave out spin–orbit coupling.", "The remaining notes are on the crystal's structure and ground state.", "In our tests on compounds of Rh, Ir, Pd, Pt or Au with oxygen or a halogen, the gap in r²SCAN was typically 30 to 50% narrower than HSE06's, which may itself be too wide."], "caution": "Some of these results are doubtful; see the notes after them.", "values": {"largest_longitudinal_e_C_per_m2": 0.03, "largest_longitudinal_d_pC_per_N": 0.3, "largest_shear_d_pC_per_N": 0.5, "size_of_hydrostatic_d_pC_per_N": 0.0, "largest_longitudinal_g_mV_m_per_N": 2.3, "largest_thickness_coupling_k2_percent": 0.0, "largest_shear_thickness_coupling_k2_percent": 0.0, "largest_clamped_film_e31f_C_per_m2": 0.04, "largest_harvesting_figure_GPa": 0.01, "e_C_per_m2": {"e11": 0.03, "e14": 0.01}, "d_pC_per_N": {"d11": 0.3, "d14": 0.1}, "elastic_constants_GPa": {"C11": 172, "C12": 72.6, "C13": 66.9, "C33": 229, "C44": 64.1, "C14": 7.1}}, "structure": {"cell": {"a": 9.743, "c": 11.711}, "sites": [["Sr", "3a", 0, 0, 0], ["Sr", "9d", 0.3672, 0, 0], ["Sr", "9e", 0.635, 0, 0.5], ["Ca", "3b", 0, 0, 0.5], ["Pt", "6c", 0, 0, 0.2536], ["O", "18f", 0.0256, 0.1838, 0.1513], ["O", "18f", 0.0254, 0.8441, 0.6425]], "relaxed_in": "r²SCAN", "starting_structure": "a guess, made by putting other elements into another crystal's structure, and relaxing or resizing it with learned potentials"}, "ground_state": {"method": "r²SCAN", "program": "dft", "energy_above_hull_meV_per_atom": 2, "magnetic_order": "none"}, "notes_on_the_results": {"notes": ["The longitudinal e is largest in size along a, at +0.03 C/m². Of that, 0.00 comes from the electrons with the atoms held, and +0.03 from the atoms' shifts.", "A plate's most nearly longitudinal thickness vibration has a coupling k² of under 0.1%, however the plate is cut. A shear thickness vibration's k² is under 0.1% in any cut.", "In a film that its substrate holds in the plane, the transverse coefficient e₃₁,f, which is the charge on its faces for a stretch in the plane, is up to 0.04 C/m² in size, with the film's normal along a. The harvesting figure e₃₁,f²/ε is under 0.1 GPa.", "In size, the largest longitudinal d is 0.3 pC/N, along a. The largest voltage coefficient g of a plate with electrodes on its faces, which is d over the free crystal's permittivity, both along its normal, is 2.3 mV m/N, along a. The largest shear coefficient of any cut is 0.5 pC/N in size, with the field along (x, y, z) = (0.00, 1.00, 0.07), and the shear in a plane that contains the field. The crystal isn't polar, so an equal pressure on all sides gives no polarisation.", "No total e here reaches 0.1 C/m², and two programs' values can differ by 0.02 C/m², so e and the figures that follow from it are rough."]}, "run_times": {"this_property": ["r²SCAN DFPT Γ-point phonons, permittivity and Born charges with their ground state (22 atoms, 54 k-points, further k-points of its own for the field's response): 1.8 min on 16 vCPUs (Intel Xeon).", "r²SCAN single point with Berry-phase polarisation, 5 runs (22 atoms, 4×4×4 k-mesh): 40 to 67 s each on 4 vCPUs (Intel Xeon), summing to 5.0 min.", "Together these used 49 vCPU-minutes."]}}